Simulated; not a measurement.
{"what": "Modifying a surface, as before an etch: added O, on bare Ag(111)", "coverage": "1 O atom in the cell, which is 1.2 per nm², or 1/12 for each (1×1) cell of the unreconstructed face", "series": "The coverage changes, through 1, 3, 4, 6, 9, 12, 18 and 24 in the cell.", "method": "Plane-wave PAW DFT in our DFT code, with a smooth cutoff centred on 570 eV, a shifted 4×4 mesh, a dipole correction, and Gaussian smearing of 0.2 eV, extrapolated to zero. Slabs and gases were relaxed in r²SCAN+rVV10. RPBE and rev-vdW-DF2 are single points on the r²SCAN+rVV10 structures and lattice, and of those only rev-vdW-DF2 has dispersion. The cell keeps the untreated lattice, so a modified layer can be strained. Energies have no zero-point, thermal or spin–orbit terms, and none is a barrier. Each slab's energy had a search for lower electronic states, spin-polarised ones included. Each gas is the lowest of a few shapes, in each functional's own lowest spin, which needn't be the measured ground state.", "starting_surface": "Ag₆₀, over 86.3 Å². The slab was cut from the bulk crystal, with 5 atomic layers. The lowest 2 are held at the bulk's places.", "search": "Basin hopping with short anneals, on the learned potentials PET-MAD-XS and PET-MAD-S (1.6), which have no spin, tried 6,456 structures, with the added atoms on the surface, in its bonds and beneath it. The lowest structures with other added elements were also tried here, first on a learned potential. The surface's own atoms could move, but none was added or lost. A structure didn't count if a molecule had come off, if two like added atoms had bonded, if one lay among the held atoms, or if it stood over 6 Å above the starting top. DFT calculated 3 of them and relaxed 3, with PET-MAD-S choosing the optimiser's steps. DFT ranked them without spin, apart from the few that had a search for lower states. The lowest in this cell needn't be the real surface's form, nor one that it can reach.", "known_errors": "This kind's check against measurements passed for structures, and missed for energies and levels. In r²SCAN+rVV10, 25 bond lengths of adatoms on metals, Si and Ge were off by a mean 1.3% (0.03 Å), and the commonest site was right in all 30 layers, though for I on Ni(100) the lowest structure was a rebuilt one, and not the measured overlayer. It overbound H, O, Cl and I on metals by a mean 12% of the bond to the free atom (0.41 eV in 14 cases, against a mark of 8%), and by 28% in the four with a halogen. On those 14, rev-vdW-DF2 erred by 12% and RPBE by 5%. They take the lowest calculated coverage, which can be below the measured one. In r²SCAN+rVV10, eight changes of a work function, ionisation energy or electron affinity were off by a mean 38% (0.51 eV, against a mark of 25%), and 11 of 12 measured signs were right. The largest error was 87% (2.6 eV), for O on diamond, where the search found a rebuilt layer that the real surface needn't have. Against nine measured enthalpies of reactions among main-group gases, the bare electronic energies were off by a mean 2% (0.16 eV) in r²SCAN+rVV10, 8% in RPBE, 5% in rev-vdW-DF2 and 2% in HSE06. Against four of tungsten's fluorides, which also lack spin–orbit coupling, r²SCAN+rVV10 overbound by a mean 7% (0.9 eV). Removal energies haven't been checked against measurements, and aren't etch rates. They can jump by several eV between coverages, with how well the hole heals. Of about 1,600 whose remaining atoms another calculation also reached, a fifth were over 10% lower with the rest in its lowest known form. RPBE's removal energies can be far below the others'. In one test each on Si, TiN and HfO₂, relaxing the slabs in RPBE at its own volume raised them by 1, 5 and 19% (up to 0.65 eV), which closed under a fifth of that difference. A second search, twice as hard and from another seed, ended over 0.05 eV a cell above or below the first in 3 of 78 plain overlayers, and in 33 of 76 rebuilt layers. Those 33 differed by a median 3% of the mean reaction energy (0.04 eV), and four by over 10%. On the same structures and one k-point, VASP differed from our DFT code by a mean 0.7% in both 173 reaction energies (0.01 eV) and 100 removal energies (0.03 eV). ", "lowest_structure_in_r²SCAN+rVV10": "The added atoms lie on the surface, and break none of its back bonds.", "reaction_energies_eV (negative is downhill)": [{"reaction": "1/2 O₂(g) → O(surface)", "mean_from_the_starting_surface": {"r²SCAN+rVV10": -0.66, "rev-vdW-DF2": -0.51}, "methods_on_its_sign": "too near zero to tell"}, {"reaction": "O(g) → O(surface)", "mean_from_the_starting_surface": {"r²SCAN+rVV10": -3.49, "rev-vdW-DF2": -3.59}, "methods_on_its_sign": "they agree"}, {"reaction": "H₂O(g) → O(surface) + H₂(g)", "mean_from_the_starting_surface": {"r²SCAN+rVV10": 1.82, "rev-vdW-DF2": 1.91}, "methods_on_its_sign": "they agree"}], "taking_off_an_atom": {"about": "The energy to take one atom of the surface into the gas, alone or with ligands from within 5 Å. PET-MAD-S ranked up to 12 unlike atoms that have enough within that reach, mostly with only their own and the nearest others, and DFT relaxed what the easiest of those left behind. That had no further search, so each value is an upper bound on its reaction's energy in this cell. A lone atom was taken from a modified site. Bonds and moves are net changes, since a like atom can drop into the hole. Only these products were tried.", "from_this_surface": [{"leaves_as": "Ag(g)", "its_unpaired_electrons_in_r²SCAN+rVV10": 1, "energy_eV": {"r²SCAN+rVV10": 3.78, "RPBE": 2.43, "rev-vdW-DF2": 3.32}, "methods_on_the_sign": "they agree", "bonds_cut": {"Ag–Ag": 9, "Ag–O": 1}, "net_bonds_gained_by_the_rest": {"Ag–O": 2}, "atoms_tried": 1, "largest_move_of_the_rest_Å": 1.78}, {"leaves_as": "AgO(g)", "its_unpaired_electrons_in_r²SCAN+rVV10": 1, "energy_eV": {"r²SCAN+rVV10": 5.1, "RPBE": 3.27, "rev-vdW-DF2": 4.6}, "methods_on_the_sign": "they agree", "bonds_cut": {"Ag–Ag": 9, "Ag–O": 3}, "its_ligands": "It had none of its 1 ligand, and took 1 from other atoms.", "atoms_tried": 3, "largest_move_of_the_rest_Å": 0.15}], "from_the_starting_surface": [{"leaves_as": "Ag(g)", "its_unpaired_electrons_in_r²SCAN+rVV10": 1, "energy_eV": {"r²SCAN+rVV10": 3.88, "RPBE": 2.57, "rev-vdW-DF2": 3.41}, "methods_on_the_sign": "they agree", "bonds_cut": {"Ag–Ag": 9}, "atoms_tried": 1, "largest_move_of_the_rest_Å": 0.06}]}, "the_modified_layer": {"about": "All in r²SCAN+rVV10, as means over each group. For the surface's own atoms, two numbers are the values before and after the modification. Bonds are judged by distance. A back bond joins two of the starting surface's atoms, other than H and terminal groups, and counts as broken once it's 25% longer or another atom has gone into it. ICOHP (more negative for a stronger covalent bond, and not a bond energy) and the bond order ICOBI come from our DFT code's own, still provisional projection, and compare only between bonds of the same elements. Bader's charges are left out where their basins are in doubt. Löwdin's depend on the projection, and show only trends.", "added_atoms": [{"atoms": "1 O, bonded to 3 Ag, in an fcc hollow", "height_over_those_Å": 1.14, "Bader_charge_e": -0.94, "Löwdin_charge_e": -0.99, "O–Ag": {"length_Å": 2.118, "ICOHP_eV": -1.94, "ICOBI": 0.3}}], "lowest_and_highest_added_atom_over_the_starting_top_Å": [1.17, 1.17], "mean_distance_to_the_nearest_like_added_atom_Å": {"O": 9.99}, "the_surface's_atoms": [{"atoms": "3 Ag, bonded to 1 O of the added atoms", "rise_Å": 0.03, "Bader_charge_e": [-0.02, 0.21], "change_of_Löwdin_charge_e": 0.25, "back_bonds_an_atom": {"before": 9.0, "kept": 9.0}, "kept_back_bonds": {"to": "Ag", "length_Å": [2.881, 2.923], "ICOHP_eV": [-0.62, -0.54], "ICOBI": [0.099, 0.085]}}], "broken_back_bonds_in_the_cell": 0}, "levels_eV": {"work_function_before_and_after": {"r²SCAN+rVV10": [4.5, 4.89], "RPBE": [4.26, 4.63], "rev-vdW-DF2": [4.74, 5.1]}, "its_change": {"r²SCAN+rVV10": 0.38, "RPBE": 0.37, "rev-vdW-DF2": 0.37}}, "other_structures": {"others_that_r²SCAN+rVV10_relaxed_to_within_0.01_to_0.2_eV_a_cell": 1, "some_with_other_sites_or_bonds (which needn't be the next lowest)": [{"r²SCAN+rVV10_energy_above_this_one_eV_a_cell": 0.11, "added_atoms": "1 O bonded to 3 Ag, in an hcp hollow. Broken bonds of the surface's own: 0."}, {"r²SCAN+rVV10_energy_above_this_one_eV_a_cell": 0.8, "added_atoms": "1 O bonded to 6 Ag, with at least one of those over 0.6 Å above it. Broken bonds of the surface's own: 0."}]}, "structure": {"about": "Relaxed in r²SCAN+rVV10, in Cartesian Å, and without its 36 deepest atoms.", "cell": [[9.985, 0.0, 0.0], [-4.993, 8.648, 0.0], [0.0, 0.0, 29.0]], "added": ["O 4.98 8.62 12.56"], "others": ["Ag -3.22 8.63 11.43", "Ag 9.08 1.53 11.43", "Ag 4.08 7.08 11.43", "Ag 1.63 5.72 11.36", "Ag 4.14 4.27 11.36", "Ag 4.18 1.43 11.35", "Ag -0.86 4.33 11.35", "Ag -0.82 7.18 11.35", "Ag 6.62 2.89 11.35", "Ag 1.66 2.87 11.35", "Ag 1.64 8.63 11.35", "Ag 6.65 5.73 11.35", "Ag 5.81 7.20 9.05", "Ag 0.81 1.41 9.05", "Ag 3.33 8.63 9.05", "Ag -1.69 8.63 9.05", "Ag 8.32 2.85 9.05", "Ag 3.32 5.76 9.05", "Ag 0.81 4.29 9.01", "Ag 3.31 2.85 9.01", "Ag 5.82 1.42 9.01", "Ag -1.68 5.76 9.01", "Ag 0.83 7.19 9.01", "Ag 5.81 4.31 9.01"]}, "run_times": ["r²SCAN+rVV10 relaxation of the starting surface in our DFT code, with other functionals' single points (60 atoms): 1,035 s on 16 vCPUs (AMD EPYC).", "r²SCAN+rVV10 relaxations of a gas in our DFT code, with other functionals' single points, 6 runs (1 to 3 atoms): 29 to 800 s each on 8 vCPUs (AMD EPYC, Intel Xeon).", "relaxations with the treatment undone, on the learned potential PET-MAD-S (1.6): 19 s on 32 vCPUs (AMD EPYC).", "r²SCAN+rVV10 relaxations of the surfaces that products leave behind, in our DFT code, with other functionals' single points, 2 runs (59 to 60 atoms): 558 to 2,084 s each on 32 vCPUs (AMD EPYC).", "basin hopping on the learned potentials PET-MAD-XS and PET-MAD-S (1.6), 2 runs (61 atoms): 464 to 787 s each on 16 vCPUs (Intel Xeon).", "r²SCAN+rVV10 relaxations of a coverage's candidates in our DFT code, with other functionals' single points (61 atoms): 3,216 s on 32 vCPUs (Intel Xeon).", "relaxations with a learned potential, and not DFT, 2 runs (61 atoms): 1 s each on one shared H100."]}